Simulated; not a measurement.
{"material": "amorphous SiO₂/largely crystalline HfO₂ with an oxide layer of 50% Ho and 50% W", "family": "dipole layers between amorphous silica and largely crystalline hafnia", "design": {"dopant": "W", "codopant": "Ho", "share": 50}, "added_cations_1e14_per_cm2": {"Ho": 3.63, "W": 3.63}, "method": "Learned potentials made this structure. NEP89 quenched the two films, and PET-MAD relaxed them, and then, with every mass set to 25 u, melted the middle of the stack at 5000 K, held it at 3200 K for 4.5 ps, cooled it to 1400 K in 9 ps and then to 100 K, and relaxed it. r²SCAN in our DFT code at 500 eV (PAW, Γ point, dipole correction) then relaxed it for up to 12 steps, towards 0.12 eV/Å. Atoms tagged 0 stayed where the potentials put them, and those tagged 2 moved as one body. The undoped stacks' and crystalline oxides' values were calculated beforehand in our DFT code, with the same PAW files. A threshold shift is the vacuum step of a blank, which is the same stack with a layer of HfO₂, less this stack's. The learned potential is poor for open 4f shells, so it melted Y in place of Ho, and only the DFT relaxation tells the two apart. There Ho is trivalent, with its 4f electrons held in the core, so their levels are left out of the gap.", "check_against_measurements": "This method missed its check: for six elements, differences between mean shifts were 0.32 V off, where 0.25 was allowed and predicting no change gives 0.44. That supports a large change's direction, and not its size. The other quantities are unchecked. No measured shift was compared for Ho. No measured shift was compared for W.", "limits": "There is no silicon channel, gate metal or fixed charge, and the layer was put at the interface by hand. The potentials have no explicit long-range electrostatics. PET-MAD's energies favour large dipoles more than r²SCAN's do, so it probably exaggerates differences between layers. The slab's free faces can set its gap. The melt's height is fixed by an assumed volume for each oxide, which the added thickness mostly repeats.", "note": "This is one small glass. Its step scatters from glass to glass by 0.6 to 1.2 V, depending on the layer, so only the mean of many is a prediction. A state's shares are as our DFT code divides it among the atoms, and another division would give other shares.", "caution": "Some of these results are doubtful; see the notes after them.", "zero_of_the_shifts": "The blank only adds HfO₂ to HfO₂, which should shift nothing, yet its vacuum step lies 0.26 ± 0.05 V from that of the stack with no layer, for an unknown cause. So the zero of these shifts is unsure by about that much, and those from the blank were mostly more negative than the measured ones. This layer's mean shift is negative from the blank and positive from the stack with no layer, so the calculation doesn't show which way it moves a threshold.", "threshold_shift_of_all_cells_V": {"mean": -0.226, "standard_error": 0.082, "cells": 126, "mean_from_the_stack_with_no_layer": 0.037}, "r2SCAN": {"vacuum_step_hafnia_less_silica_eV": -1.405, "slab_gap_eV": 2.781, "highest_filled_state_shares": {"O": 0.94, "Si": 0.0, "Hf": 0.04, "Ho": 0.0, "W": 0.02}, "lowest_empty_state_shares": {"O": 0.39, "Si": 0.0, "Hf": 0.02, "Ho": 0.01, "W": 0.59}, "threshold_shift_V": 0.054, "largest_force_left_eV_per_angstrom": 0.537, "dopants": {"Ho": {"effective_coordination_number": 4.88, "oxygen_bond_angstrom": 2.217, "share_of_its_oxygens_on_Si": 0.47, "share_of_its_oxygens_on_Hf": 0.35}, "W": {"effective_coordination_number": 4.34, "oxygen_bond_angstrom": 1.82, "share_of_its_oxygens_on_Si": 0.29, "share_of_its_oxygens_on_Hf": 0.29}}, "Si_O_Si_bridges": 39, "oxygens_on_one_Si": 18, "O_O_bonds": 0}, "structure_from_the_learned_potentials": {"cell_angstrom": [10.5, 10.5, 30.0], "elements": "O O O O Si O O Si O Si O Si O O O O O Si Si O O Si Si Si O Si O O O Si O O O Si Si O O O Si O Si O O Si O Si O O Si O O O O O Si O O O O O O Si O Si Si O O O Si O O Si O O Hf O O O O O Hf O Hf Hf O O O Hf Hf O Hf Hf O O Hf Hf O O O O O O O O O Hf O O Hf Hf O O O O O O O Hf O O O Hf Hf Hf O Hf Hf O O O Hf O O O Hf O O O Hf O Hf O Hf O O Ho O O O Ho W O O O O O O O W O W O O O Ho W O O O Ho", "tags": "11101010110011101010101001111111010100000111000000000001100111001111000111221212221211212222211111112212122121221211212111211122221221122111212211111111111111111111111111", "positions_angstrom": [[3.181, 5.671, 16.452], [7.804, 8.253, 9.819], [3.57, 2.739, 17.571], [5.884, 2.443, 5.584], [1.997, 2.602, 18.113], [0.564, 1.267, 5.499], [5.795, 0.071, 13.93], [8.22, 1.629, 8.384], [8.928, 5.974, 9.228], [4.229, 5.145, 10.444], [4.979, 0.571, 7.349], [3.121, 4.092, 7.767], [6.601, 10.004, 11.533], [0.605, 9.037, 9.798], [2.604, 1.046, 14.297], [8.508, 2.124, 5.344], [8.369, 2.023, 9.902], [9.2, 8.319, 5.961], [1.523, 7.948, 9.06], [8.0, 7.351, 5.355], [5.56, 1.179, 9.687], [5.835, 0.018, 8.602], [7.903, 9.129, 11.188], [1.862, 1.843, 8.861], [3.276, 1.653, 5.715], [4.468, 7.71, 9.152], [10.408, 4.152, 10.476], [3.281, 4.928, 9.133], [7.326, 5.464, 11.52], [1.877, 6.402, 15.827], [2.348, 1.487, 19.275], [0.987, 6.464, 9.404], [7.012, 6.582, 7.632], [10.266, 5.66, 10.078], [3.934, 6.487, 6.254], [2.996, 8.091, 9.762], [9.583, 1.3, 7.581], [5.411, 6.386, 5.559], [4.66, 1.943, 6.534], [0.157, 7.94, 5.312], [6.974, 6.236, 6.031], [1.456, 7.69, 16.881], [3.098, 2.014, 9.891], [7.289, 0.636, 14.322], [1.915, 0.639, 7.77], [9.534, 1.0, 5.977], [1.792, 3.168, 7.899], [2.84, 7.321, 5.394], [8.152, 7.243, 8.592], [7.395, 0.229, 8.196], [2.162, 9.77, 5.508], [4.149, 7.168, 7.695], [7.429, 4.682, 5.713], [3.195, 5.057, 6.479], [1.643, 8.293, 5.892], [4.73, 1.476, 12.006], [5.119, 6.522, 10.05], [9.048, 9.944, 5.71], [7.467, 2.858, 7.626], [8.917, 4.468, 13.345], [3.471, 5.581, 11.769], [5.226, 10.465, 12.375], [4.41, 3.12, 7.623], [1.981, 0.748, 6.124], [4.596, 2.142, 10.531], [0.682, 1.233, 9.961], [5.378, 9.04, 9.026], [9.034, 3.262, 16.533], [7.337, 3.072, 6.018], [9.196, 7.953, 7.564], [1.437, 8.235, 7.488], [0.289, 10.312, 10.696], [7.979, 8.02, 12.435], [0.507, 6.028, 21.161], [2.276, 0.608, 24.26], [0.524, 7.007, 24.684], [5.78, 4.226, 15.724], [2.28, 9.855, 22.676], [0.174, 0.754, 20.812], [5.777, 9.862, 22.672], [9.275, 0.609, 24.258], [5.777, 7.335, 22.873], [9.253, 9.72, 20.143], [5.776, 0.612, 24.257], [7.683, 3.463, 21.063], [8.128, 5.887, 17.214], [5.776, 2.085, 22.867], [9.406, 2.375, 20.466], [7.528, 8.449, 23.156], [7.527, 4.567, 24.629], [5.776, 5.862, 24.261], [0.528, 3.194, 23.158], [4.028, 4.566, 24.633], [9.439, 4.073, 19.264], [7.136, 7.293, 18.265], [9.765, 4.862, 17.378], [8.031, 9.646, 14.423], [0.562, 5.484, 16.02], [0.101, 9.615, 18.326], [2.126, 6.6, 19.242], [0.526, 4.564, 24.629], [9.277, 7.33, 22.863], [8.807, 1.031, 19.154], [7.53, 7.009, 24.683], [7.548, 9.033, 21.08], [7.527, 3.199, 23.155], [2.276, 7.328, 22.87], [0.509, 8.702, 20.707], [4.025, 8.447, 23.16], [2.016, 10.382, 20.584], [7.527, 9.817, 24.631], [0.525, 9.814, 24.627], [5.265, 6.112, 18.402], [2.277, 2.078, 22.869], [6.046, 0.915, 19.471], [5.568, 8.589, 18.934], [4.024, 7.007, 24.688], [5.777, 4.783, 20.471], [9.278, 2.081, 22.869], [4.036, 5.807, 20.693], [3.954, 0.491, 20.85], [9.228, 5.432, 20.716], [4.026, 3.198, 23.158], [3.964, 7.435, 19.444], [4.154, 8.472, 21.106], [4.43, 1.998, 19.505], [2.276, 5.858, 24.262], [5.776, 4.613, 22.674], [4.026, 1.758, 24.684], [4.028, 9.816, 24.633], [4.631, 4.523, 17.182], [7.525, 1.759, 24.682], [9.274, 9.858, 22.673], [0.542, 3.393, 21.111], [5.712, 9.826, 20.547], [9.277, 4.607, 22.672], [0.526, 1.756, 24.687], [0.791, 2.144, 17.228], [2.042, 4.954, 20.593], [2.554, 9.033, 19.081], [9.276, 5.86, 24.256], [1.074, 10.179, 12.147], [0.527, 8.444, 23.155], [2.279, 4.606, 22.677], [5.023, 3.713, 10.603], [9.458, 1.044, 16.968], [7.985, 6.556, 14.419], [10.469, 0.304, 15.046], [7.813, 1.812, 13.332], [3.421, 7.447, 12.768], [0.924, 8.006, 18.578], [7.377, 6.159, 20.151], [0.393, 2.282, 13.009], [4.091, 9.383, 12.198], [7.463, 1.287, 15.783], [5.466, 7.641, 13.798], [10.007, 6.45, 11.578], [5.617, 3.63, 18.878], [6.994, 8.088, 14.535], [1.76, 4.059, 18.796], [8.523, 6.066, 12.563], [9.205, 10.14, 11.128], [8.286, 8.784, 18.631], [10.101, 6.751, 18.827], [7.6, 3.454, 15.005], [1.033, 0.783, 13.691], [2.134, 7.061, 14.404], [6.658, 8.03, 16.253], [4.143, 3.318, 21.0], [9.201, 2.761, 11.626]]}, "structure_after_r2SCAN": {"cell_angstrom": [10.5, 10.5, 30.0], "elements": "O O O O Si O O Si O Si O Si O O O O O Si Si O O Si Si Si O Si O O O Si O O O Si Si O O O Si O Si O O Si O Si O O Si O O O O O Si O O O O O O Si O Si Si O O O Si O O Si O O Hf O O O O O Hf O Hf Hf O O O Hf Hf O Hf Hf O O Hf Hf O O O O O O O O O Hf O O Hf Hf O O O O O O O Hf O O O Hf Hf Hf O Hf Hf O O O Hf O O O Hf O O O Hf O Hf O Hf O O Ho O O O Ho W O O O O O O O W O W O O O Ho W O O O Ho", "tags": "11101010110011101010101001111111010100000111000000000001100111001111000111221212221211212222211111112212122121221211212111211122221221122111212211111111111111111111111111", "positions_angstrom": [[3.721, 6.6, 16.382], [7.842, 8.266, 9.812], [4.022, 3.549, 17.175], [5.884, 2.443, 5.584], [2.499, 3.427, 17.875], [0.564, 1.267, 5.499], [6.032, 0.184, 13.898], [8.22, 1.629, 8.384], [8.921, 5.953, 9.198], [4.228, 5.159, 10.442], [4.979, 0.571, 7.349], [3.121, 4.092, 7.767], [6.703, 10.068, 11.486], [0.65, 9.031, 9.825], [2.867, 1.037, 14.192], [8.508, 2.124, 5.344], [8.392, 2.051, 9.891], [9.2, 8.319, 5.961], [1.548, 7.948, 9.053], [8.0, 7.351, 5.355], [5.558, 1.186, 9.674], [5.835, 0.018, 8.602], [7.99, 9.185, 11.144], [1.862, 1.843, 8.861], [3.276, 1.653, 5.715], [4.478, 7.719, 9.141], [10.49, 4.135, 10.353], [3.276, 4.929, 9.135], [7.206, 5.728, 11.637], [2.272, 7.051, 15.798], [2.93, 2.214, 18.904], [1.005, 6.457, 9.315], [7.012, 6.582, 7.632], [10.296, 5.646, 9.988], [3.934, 6.487, 6.254], [3.016, 8.114, 9.75], [9.583, 1.3, 7.581], [5.411, 6.386, 5.559], [4.66, 1.943, 6.534], [0.157, 7.94, 5.312], [6.974, 6.236, 6.031], [1.706, 8.348, 16.736], [3.101, 2.005, 9.899], [7.545, 0.747, 14.232], [1.915, 0.639, 7.77], [9.534, 1.0, 5.977], [1.792, 3.168, 7.899], [2.84, 7.321, 5.394], [8.152, 7.243, 8.592], [7.395, 0.229, 8.196], [2.162, 9.77, 5.508], [4.149, 7.168, 7.695], [7.429, 4.682, 5.713], [3.195, 5.057, 6.479], [1.643, 8.293, 5.892], [4.816, 1.535, 12.005], [5.121, 6.535, 10.041], [9.048, 9.944, 5.71], [7.467, 2.858, 7.626], [8.968, 4.445, 13.126], [3.514, 5.608, 11.785], [5.374, 10.547, 12.376], [4.41, 3.12, 7.623], [1.981, 0.748, 6.124], [4.611, 2.162, 10.519], [0.694, 1.253, 9.98], [5.402, 9.035, 9.02], [9.171, 3.613, 16.26], [7.337, 3.072, 6.018], [9.196, 7.953, 7.564], [1.437, 8.235, 7.488], [0.352, 10.31, 10.712], [8.168, 8.114, 12.392], [1.21, 6.882, 21.009], [2.931, 1.532, 24.037], [1.178, 7.93, 24.461], [6.198, 4.898, 15.491], [2.934, 10.778, 22.452], [0.822, 1.636, 20.575], [6.432, 10.786, 22.449], [9.93, 1.533, 24.035], [6.431, 8.259, 22.65], [9.896, 10.568, 19.929], [6.431, 1.535, 24.033], [8.312, 4.346, 20.829], [8.914, 6.622, 17.239], [6.431, 3.009, 22.643], [10.062, 3.262, 20.297], [8.182, 9.372, 22.933], [8.182, 5.49, 24.406], [6.431, 6.785, 24.038], [1.182, 4.118, 22.935], [4.682, 5.489, 24.409], [10.134, 4.95, 19.055], [7.922, 8.153, 18.185], [10.166, 5.111, 17.04], [8.361, 9.814, 14.243], [1.153, 5.905, 16.038], [0.751, 10.518, 18.201], [2.684, 7.446, 19.025], [1.181, 5.488, 24.406], [9.932, 8.254, 22.64], [9.316, 1.872, 19.106], [8.184, 7.932, 24.46], [8.185, 9.884, 20.805], [8.182, 4.122, 22.932], [2.931, 8.251, 22.646], [1.226, 9.634, 20.607], [4.68, 9.37, 22.936], [2.65, 11.234, 20.359], [8.181, 10.74, 24.408], [1.18, 10.738, 24.403], [5.961, 6.888, 18.278], [2.931, 3.001, 22.645], [6.529, 1.731, 19.093], [6.232, 9.375, 18.76], [4.679, 7.931, 24.465], [6.415, 5.63, 20.195], [9.932, 3.004, 22.645], [4.684, 6.719, 20.506], [4.562, 1.407, 20.634], [9.929, 6.365, 20.489], [4.68, 4.121, 22.934], [4.61, 8.279, 19.213], [4.765, 9.388, 20.854], [4.95, 2.845, 19.232], [2.931, 6.781, 24.038], [6.43, 5.537, 22.451], [4.68, 2.681, 24.461], [4.682, 10.739, 24.41], [5.151, 5.336, 17.001], [8.18, 2.682, 24.458], [9.929, 10.782, 22.45], [1.2, 4.288, 20.897], [6.325, 10.706, 20.288], [9.932, 5.531, 22.448], [1.181, 2.679, 24.464], [1.012, 3.181, 17.287], [2.744, 5.814, 20.418], [3.164, 9.852, 18.825], [9.931, 6.784, 24.032], [1.1, 10.237, 12.175], [1.182, 9.367, 22.932], [2.933, 5.53, 22.453], [5.028, 3.732, 10.578], [9.694, 1.469, 16.939], [8.36, 6.687, 14.369], [10.736, 0.634, 15.13], [8.023, 1.881, 13.186], [3.786, 7.481, 12.782], [1.496, 8.854, 18.486], [8.009, 7.044, 20.027], [0.71, 2.4, 12.952], [4.259, 9.444, 12.202], [7.738, 1.461, 15.669], [5.783, 7.762, 13.826], [10.052, 6.439, 11.465], [6.155, 4.422, 18.61], [7.355, 8.242, 14.442], [2.593, 4.83, 18.685], [8.602, 6.121, 12.512], [9.267, 10.207, 11.081], [8.827, 9.936, 18.166], [10.459, 7.995, 19.086], [7.69, 3.549, 14.801], [1.249, 0.889, 13.679], [2.372, 7.57, 14.298], [7.139, 8.348, 16.176], [4.774, 4.207, 20.767], [9.454, 2.684, 11.53]]}, "notes_on_the_results": {"known_limit": "Where our DFT code holds a lanthanide's 4f shell in the core, it uses pslibrary's PAW files with an added f projector. That projector was set by agreement with VASP, so a repeat in VASP isn't wholly independent. "}, "run_times": ["melt and quench of 2 cells with the learned potential PET-MAD, 64 runs (170 atoms): 2,266 to 6,085 s each on 4 vCPUs (AMD EPYC, Intel Xeon).", "r²SCAN relaxation in our DFT code, 127 runs (170 atoms): 151 to 2,371 s each on 16 vCPUs (AMD EPYC, Intel Xeon).", "HSE06 single point in our DFT code, 4 runs (170 atoms): 523 to 592 s each on 16 vCPUs (AMD EPYC)."]}